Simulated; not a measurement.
{"formula": "Y2PtCu3Ge4", "space_group": "P-4m2", "property": "plasma frequency and Fermi velocity", "method": {"name": "r²SCAN", "program": "The DFT code and BoltzTraP2 26.3.1", "known_error": "In our tests on 28 metals, its plasma frequencies missed the measured ones by 13% in the median and were mostly too high, most of all in the magnets Fe and FeSn, at 1.7 and 2.6 times the measured."}, "notes": ["BoltzTraP2 interpolated the bands from 13840 irreducible k-points. The sums over the Fermi surface are at 300 K, without spin–orbit coupling. The plasma frequency is Drude's, unscreened. All electrons are taken to have one mean free path λ, which isn't calculated. Correlations that make electrons heavier are left out."], "values": {"plasma_frequency_eV": 4.68, "rms_fermi_velocity_1e5_m_per_s": 6.69, "resistivity_times_mean_free_path_1e-16_ohm_m2": 16.0, "lowest_plasma_frequency_eV": 4.19, "highest_plasma_frequency_eV": 4.9, "resistivity_times_mean_free_path_along_best_axis_1e-16_ohm_m2": 14.5, "resistivity_times_mean_free_path_along_worst_axis_1e-16_ohm_m2": 19.9}, "structure": {"cell": {"a": 4.134, "c": 10.053}, "sites": [["Y", "2g", 0, 0.5, 0.2507], ["Pt", "1a", 0, 0, 0], ["Cu", "1b", 0.5, 0.5, 0], ["Cu", "2g", 0, 0.5, 0.6299], ["Ge", "1c", 0.5, 0.5, 0.5], ["Ge", "1d", 0, 0, 0.5], ["Ge", "2g", 0, 0.5, 0.8624]], "relaxed_in": "r²SCAN", "starting_structure": "a calculated one from the Alexandria database"}, "ground_state": {"method": "r²SCAN", "program": "dft", "energy_above_hull_meV_per_atom": 50, "magnetic_order": "none"}, "notes_on_the_results": {"notes": ["The plasma frequency is 4.90 eV in the ab plane and 4.19 along c, with a root mean square of 4.68. On their own k-mesh, these sums have 0.32 states per eV and atom at the Fermi level.", "The resistivity times λ is 14.5 × 10⁻¹⁶ Ω m² in the ab plane and 19.9 along c, with a harmonic mean of 16.0."]}, "run_times": {"this_property": ["r²SCAN single point with band energies (10 atoms, 256 k-points, bands at 56 k-points): 51 s on 4 vCPUs (Intel Xeon).", "r²SCAN single point with band energies, 26 runs (10 atoms, 256 k-points): from 13 s (bands at 312 k-points) to 58 s (bands at 320 k-points) on 16 vCPUs, summing to 14 min.", "BoltzTraP2, band interpolation and Boltzmann transport, 5 runs (10 atoms, 4 bands): from 5 s (56 irreducible k-points) to 30 s (1,904 irreducible k-points) on 4 vCPUs (Intel Xeon), summing to 64 s.", "BoltzTraP2, band interpolation and Boltzmann transport, 2 runs (10 atoms, 4 bands): 1.9 min (5,024 irreducible k-points) and 17 min (13,840 irreducible k-points) on 32 vCPUs (Intel Xeon).", "Together these used 14 vCPU-hours."]}}